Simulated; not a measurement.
{"formula": "KEu2TaO6", "space_group": "C2/m", "property": "Bader charges", "method": {"name": "r²SCAN, with Bader's analysis of the density", "program": "our DFT code", "known_error": "In our tests on over 100 crystals, our DFT code's and VASP's mean charges of an element differed by 0.01 e in the median, and by about 0.3 e at most, in perchlorates, where our DFT code's match a calculation with all the electrons."}, "notes": ["Sites are numbered by element in the order of the structure's list, and are given only where an element's atoms differ by 0.05 e or more.", "A Bader charge is not an oxidation state: in a salt it's usually smaller, and in an alloy it also counts how the atoms share the space.", "Our own script averages the atoms' charges, and gives any maximum of the density on a bond between two like atoms of a non-metal or metalloid to those atoms.", "The values leave out spin–orbit coupling.", "The remaining notes are on the crystal's structure and ground state.", "r²SCAN puts Eu's filled 4f levels too high, which narrows the gap of a compound of divalent Eu or closes it, and its volume can be 5% too small. It also binds trivalent Eu too weakly, by about 0.6 eV for each Eu atom beyond its usual error, in our test against measurement.", "Beside the open 4f shell of trivalent Ce, Eu or Yb, the gap in r²SCAN usually opens at the 4f levels, and was 4 to 8 times too narrow in our tests on five oxides.", "r²SCAN can choose the wrong magnetic order, or give one to a crystal that really has none."], "caution": "The crystal's structure or ground state is in some doubt; see the notes after the results.", "structure": {"cell": {"a": 12.433, "b": 5.634, "c": 8.64, "beta": 105.73}, "sites": [["K", "4i", 0.1153, 0, 0.4775], ["Eu", "4i", 0.1291, 0, 0.9299], ["Eu", "4i", 0.4121, 0, 0.7972], ["Ta", "4i", 0.3407, 0, 0.2952], ["O", "4g", 0, 0.2501, 0], ["O", "4i", 0.3268, 0, 0.5017], ["O", "8j", 0.0472, 0.2657, 0.7109], ["O", "8j", 0.2348, 0.2361, 0.1662]], "relaxed_in": "r²SCAN", "starting_structure": "a guess, made by putting other elements into another crystal's structure, and relaxing or resizing it with learned potentials"}, "values": {"mean_charges_e": {"K": 0.83, "Eu": 2.1, "Ta": 2.84, "O": -1.31}, "charges_of_unlike_sites_e": {"O1": -1.31, "O2": -1.26, "O3": -1.3, "O4": -1.35}, "mean_basin_volumes_Å3": {"K": 17.3, "Eu": 15.2, "Ta": 10.5, "O": 14.6}}, "ground_state": {"method": "r²SCAN", "program": "our DFT code", "energy_above_hull_meV_per_atom": 2, "magnetic_order": "ferromagnetic", "kind_of_order_is_decided_in_this_method": false}, "notes_on_the_results": {"notes": ["The remaining notes are on the crystal's structure and ground state.", "Its Eu has a moment of about 6 μB, which marks it as trivalent, or nearly so. The real trivalent ion has no moment in its ground state, since its orbital moment, which is left out here, cancels its spin. r²SCAN also puts its one empty majority-spin 4f level at or just above the Fermi level, which closes any real gap or makes it far too narrow.", "The magnetic order is undecided, since the lowest states are too close to rank with confidence."]}, "run_times": {"this_property": ["Our DFT code, r²SCAN single point with Bader charges (20 atoms, 162 k-points, spin-polarised): 99 s on 16 vCPUs (Intel Xeon)."]}}